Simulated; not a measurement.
{"material": "amorphous Al₅₆Si₄₄ oxide", "nominal_atomic_percent": {"Al": 20.59, "O": 63.24, "Si": 16.18}, "how_its_cells_were_made": "The learned potential PET-MAD-S 1.6 cooled 6 melts of about 99 atoms (starting temperature 3700 to 4400 K) at 81 to 97 K/ps, with its pressure corrected to DFT's, to 45% of their starting temperature, and then to 300 K in a few ps. VASP, in r²SCAN+rVV10 without spin, then relaxed each glass's atoms and volume at 0 K. Springs kept the hot anions from pairing. So fast a quench leaves more disorder than a real glass has, and the composition may really crystallise or unmix.", "cells": 6, "density": {"method": "The volume that VASP's r²SCAN+rVV10 gave after the learned potential's quench.", "known_error": "It was 4% from the measured density (root mean square) in 45 oxide glasses and dense films.", "g_per_cm3": 2.72}, "thermal_conductivity": {"method": "Calculated by the harmonic theory of Allen and Feldman, in r²SCAN+rVV10 without spin, by our plane-wave PAW DFT code. That relaxed each cell's atoms again at its volume, to 0.003 eV/Å, and found its force constants by perturbation theory, at 500 eV and Γ. They were interpolated to 4×4×4 wavevectors, with the long-ranged forces of the Born charges. A mode's diffusivity sums its couplings to the others by the heat flux, and we gave that sum's delta function a Gaussian's standard deviation of 1.5 to 1.6 meV, which is four spacings of the lower half of the modes. The modes have Bose–Einstein statistics, and the structure is frozen at every temperature. Anharmonicity, the long free paths of sound waves, any electrons' heat and a film's interfaces are left out.", "known_error": "It usually reads low, and it failed its check on films. For about 55 bulk oxide glasses at room temperature, it gave a median 0.8 of the measured value, and 0.65 to 1.1 for eight in ten. About a quarter of those were measured as diffusivities, which we multiplied by our own heat capacities. For 19 oxide and nitride films the median was 0.8 too, but that range was 0.5 to 1.6, and it predicted the changes between one laboratory's films no better than assuming none. In–Zn and In–Ga–Zn oxides read 0.45 to 0.75, and no oxide of Hf or Zr could be checked. Other temperatures are nearly unchecked, and the cold values can be much lower still, as Si₃N₄'s was at 100 K.", "numerical_tests": "In tests on three to fourteen oxide cells each, other k-points, a higher cutoff or HSE06 moved the value at 300 K by under 2%. Twice the atoms moved Al₂O₃'s by 2%, and SiO₂'s by −1 ± 8%. VASP's force constants, with our own sum, agreed within 3% in two cells.", "at_300_k_w_per_m_k": 1.09, "its_standard_error_over_the_cells": 0.04, "by_cell_at_300_k_w_per_m_k": {"1": 1.09, "2": 1.08, "3": 1.18, "4": 1.2, "5": 1.12, "6": 0.9}, "thermal_diffusivity_at_300_k_mm2_per_s": 0.526, "by_temperature_w_per_m_k": {"100 K": 0.474, "150 K": 0.705, "200 K": 0.875, "250 K": 1.0, "300 K": 1.09, "400 K": 1.22, "500 K": 1.29, "600 K": 1.34}}, "minimum_thermal_conductivity": {"method": "Cahill and Pohl's formula, for comparison, with the speeds of sound from Voigt's averages of VASP's r²SCAN+rVV10 elastic constants. For those a learned potential proposed how the ions follow a strain.", "known_error": "For about 75 oxides and nitrides, the value at 300 K was a median 1.0 times the measured one, and 0.7 to 1.6 for eight in ten. Such cells' Young's moduli average about a fifth under the measured ones, so the speeds are probably a tenth low.", "longitudinal_and_transverse_speeds_km_per_s": [7.0, 3.97], "at_300_k_w_per_m_k": 1.3, "at_high_temperature_w_per_m_k": 1.6}, "thermodynamics": {"method": "Our harmonic sums over the same r²SCAN+rVV10 modes of our DFT code, at constant volume.", "known_error": "They weren't checked against measurements. They leave out anharmonicity, expansion, the glass transition and the configurational entropy.", "heat_capacity_j_per_g_k": {"100 K": 0.247, "150 K": 0.41, "200 K": 0.551, "250 K": 0.668, "300 K": 0.764, "400 K": 0.903, "500 K": 0.994, "600 K": 1.05}, "vibrational_entropy_at_300_k_j_per_k_and_mole_of_atoms": 13.7, "zero_point_energy_mev_per_atom": 97.4}, "vibrations": {"method": "Our sums over the same harmonic r²SCAN+rVV10 modes and Allen–Feldman diffusivities of our DFT code, with the cells pooled. A participation ratio is 1 where all atoms share a mode's energy equally.", "known_error": "They weren't checked against measurements. In four cells of various glasses, VASP's wavenumbers agreed within about 5 cm⁻¹ (root mean square). So small a cell describes the lowest band poorly, and overstates a localised mode's participation ratio.", "columns": ["per cent of the modes", "their mean diffusivity in mm²/s", "per cent of the conductivity at 300 K", "their mean participation ratio at Γ", "per cent of the infrared intensity at Γ, by the Born charges of every cell"], "by_wavenumber_per_cm": {"0 to 100": [3.9, 1.014, 12.0, 0.44, 0.2], "100 to 200": [11.6, 0.72, 24.6, 0.5, 1.1], "200 to 300": [13.5, 0.612, 22.4, 0.47, 3.2], "300 to 400": [13.5, 0.503, 16.6, 0.49, 6.3], "400 to 500": [11.7, 0.397, 9.9, 0.46, 10.4], "500 to 600": [9.1, 0.366, 6.0, 0.39, 9.6], "600 to 700": [7.7, 0.335, 3.8, 0.35, 9.4], "700 to 800": [8.1, 0.26, 2.5, 0.29, 11.7], "800 to 900": [5.4, 0.183, 0.9, 0.17, 11.0], "900 to 1000": [4.4, 0.118, 0.3, 0.11, 9.4], "1000 to 1100": [6.0, 0.171, 0.5, 0.14, 16.3], "1100 to 1200": [4.5, 0.252, 0.4, 0.11, 9.8], "1200 to 1300": [0.6, 0.182, 0.0, 0.03, 1.5]}}, "dielectric_response": {"method": "Perturbation theory in r²SCAN+rVV10 by our DFT code, on a shifted 2×2×2 mesh, with the ions' part from the harmonic modes at Γ. One soft mode can dominate that part in a cell, so these are medians over every cell.", "known_error": "These weren't themselves checked against measurements. In 356 oxide cells both constants were a median 2% above those of a method in VASP, whose static constant erred by about 25% against measured oxides. That one was 1.6 to 1.8 times too high for five of nine films with much La or Zr, and only 0.4 to 0.6 of the four highest measured constants, those of Nb₂O₅, SrTa₂O₆, LaLuO₃ and a bismuth borate.", "electronic_dielectric_constant": 2.52, "static_dielectric_constant": 6.22, "mean_born_charges_e": {"Al": 2.74, "O": -1.71, "Si": 3.2}}, "run_times": ["r²SCAN+rVV10 relaxation, perturbation theory with a field and Allen–Feldman sums in our DFT code, 6 runs (98 to 103 atoms): 317 to 388 s each on 16 vCPUs (AMD EPYC)."]}